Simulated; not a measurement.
{"formula": "RhPSe", "space_group": "P2_13", "property": "effective masses", "method": {"name": "r²SCAN without spin–orbit coupling or phonons, as the bare bands' conductivity masses, averaged over each edge's carriers at 300 K", "program": "The DFT code and BoltzTraP2 26.3.1", "known_error": "We have no test on the edges of a gap that may lie between d levels, whose masses depend strongly on the functional."}, "notes": ["The distance to the next band is the least at one k-point, among the states within 0.1 eV of the edge.", "Coordinates of k are in the reciprocal axes of the conventional cell.", "The remaining notes are on the crystal's structure and ground state.", "A real form can lie above another if it is made at high pressure or temperature. DFT can also misrank two forms, as r²SCAN puts rutile above anatase, and hcp Co above bcc.", "The gap in r²SCAN is typically 20 to 30% too narrow, by our tests."], "structure": {"cell": {"a": 5.827}, "sites": [["Rh", "4a", 0.0138, 0.0138, 0.0138], ["P", "4a", 0.6136, 0.6136, 0.6136], ["Se", "4a", 0.3849, 0.3849, 0.3849]], "relaxed_in": "r²SCAN", "starting_structure": "a calculated one from the Materials Project"}, "values": {"electron_mass_mₑ": 1.3, "electron_density_of_states_mass_mₑ": 8.1, "effective_density_of_conduction_states_at_300_K_per_cm3": 5.8e+20, "conduction_bottom_at": "near k = (0.43, 0.43, 0.43)", "distance_to_the_next_conduction_band_eV": 0.0, "hole_mass_mₑ": 0.41, "hole_density_of_states_mass_mₑ": 2.2, "effective_density_of_valence_states_at_300_K_per_cm3": 8.5e+19, "valence_top_at": "near k = (0.41, 0, 0.4)", "distance_to_the_next_valence_band_eV": 0.06}, "ground_state": {"method": "r²SCAN", "program": "dft", "energy_above_hull_meV_per_atom": 20, "magnetic_order": "none"}, "notes_on_the_results": {"notes": ["The remaining notes are on the crystal's structure and ground state.", "The crystal lies 20 meV per atom above another structure of this formula, one from Alexandria in space group Pca2_1."]}, "run_times": {"this_property": ["r²SCAN single point with band energies, 2 runs (12 atoms, 54 k-points): 5 s (bands at 2 k-points) and 11 s (bands at 22 k-points) on 4 vCPUs (AMD EPYC).", "r²SCAN single point with band energies, 5 runs (12 atoms, 54 k-points): from 12 s (bands at 139 k-points) to 45 s (bands at 255 k-points) on 16 vCPUs, summing to 2.1 min.", "BoltzTraP2, band interpolation and Boltzmann transport (12 atoms, 8 bands, 625 irreducible k-points): 16 s on 4 vCPUs (AMD EPYC).", "Together these used 35 vCPU-minutes."]}}